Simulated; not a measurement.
{"formula": "BaNbVO6", "space_group": "P3", "property": "electronic permittivity and Born charges", "method": {"name": "HSE06 perturbation theory, with the ions held, on the structure from r²SCAN", "program": "dft", "known_error": "In our tests of HSE06 on 19 crystals without moments, the electronic permittivity was typically 2% from the measured one, and at worst 35% too low."}, "notes": ["The indices and the reflectance, at normal incidence, hold well below the gap and above the vibrations, and the polarisability is by Clausius and Mossotti's relation. A single permittivity is a mean over directions, and the single index and the reflectance follow from the mean electronic permittivity. The principal indices are listed lowest first, and the birefringence is their spread.", "Tensors have x along a and y in the plane of a and b, and a Born tensor is that of the atom at its site's listed position, with a row for each direction of the field. An element's sites are numbered in the structure's order.", "The structure's stability wasn't tested in HSE06.", "The remaining notes are on the crystal's structure and ground state.", "In our tests on thirteen oxides of pentavalent V, the gap in r²SCAN was from 13% narrower than the measured one to 30% wider, and more often wider."], "values": {"electronic_permittivity": 3.99, "refractive_index": 2.0, "principal_refractive_indices": [1.761, 2.107, 2.107], "birefringence": 0.346, "reflectance_below_the_gap": 0.111, "electronic_polarisability_Å3_per_formula_unit": 15.9, "electronic_permittivity_tensor": [[4.44, 0, 0], [0, 4.44, 0], [0, 0, 3.1]], "born_charges_e": [{"site": "Ba", "mean": 2.95, "tensor": [[2.63, 0.23, 0], [-0.23, 2.63, 0], [0, 0, 3.6]]}, {"site": "Nb", "mean": 5.54, "tensor": [[7.06, -0.22, 0], [0.22, 7.06, 0], [0, 0, 2.5]]}, {"site": "V", "mean": 5.18, "tensor": [[6.43, -0.34, 0], [0.34, 6.43, 0], [0, 0, 2.68]]}, {"site": "O1", "mean": -2.3, "tensor": [[-1.5, 0.34, -0.61], [0.27, -3.93, 0.09], [-0.59, -0.03, -1.49]]}, {"site": "O2", "mean": -2.25, "tensor": [[-3.72, 0.97, 0.6], [0.83, -1.6, 0.31], [0.48, 0.35, -1.43]]}]}, "structure": {"cell": {"a": 5.203, "c": 5.691}, "sites": [["Ba", "1a", 0, 0, 0], ["Nb", "1b", "1/3", "2/3", 0.4543], ["V", "1c", "2/3", "1/3", 0.5493], ["O", "3d", 0.3961, 0.0156, 0.3083], ["O", "3d", 0.4084, 0.397, 0.6957]], "relaxed_in": "r²SCAN", "starting_structure": "a calculated one from the Alexandria database"}, "ground_state": {"method": "r²SCAN", "program": "dft", "energy_above_hull_meV_per_atom": 58, "magnetic_order": "none"}, "run_times": {"this_property": ["HSE06 single point (9 atoms, 18 k-points): 4 s on 16 vCPUs (AMD EPYC).", "HSE06 DFPT permittivity and Born charges with their ground state (9 atoms, 18 k-points, further k-points of its own for the field's response): 24 s on 16 vCPUs (Intel Xeon).", "Together these used 7.5 vCPU-minutes."]}}